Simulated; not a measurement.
{"formula": "AcRuPN", "space_group": "P4/nmm", "property": "relaxed structure and formation energy", "method": {"name": "r²SCAN", "program": "dft", "known_error": "On compounds other than oxides and halides in our tests, it missed measured formation enthalpies by 0.06 eV per atom and volumes by 1.6% on average. Its competing phases and elements may have used any of our builds."}, "notes": ["A learned potential took the relaxation's first steps, and DFT finished it. No distortion of lower symmetry was looked for, except any that an order of spins or orbitals brings, so the crystal may be unstable against one.", "In our tests the cohesive energies of 22 transition metals missed by 0.4 eV per atom on average, and a compound carries its elements' errors in proportion.", "The states at the Fermi level are averaged over about 0.1 eV.", "The formation energy is relative to fcc Ac, hcp Ru, black P (measured enthalpies usually start from red P or else from white P, which lies higher) and N₂ molecules.", "Our list of phases has no other structure of this formula, so none was compared.", "Actinium has no stable isotope, so this crystal is radioactive."], "structure": {"origin_choice": 2, "cell": {"a": 4.048, "c": 8.212}, "sites": [["Ac", "2c", 0.25, 0.25, 0.3296], ["Ru", "2a", 0.75, 0.25, 0], ["P", "2c", 0.25, 0.25, 0.8576], ["N", "2c", 0.25, 0.25, 0.6483]], "relaxed_in": "r²SCAN", "before_relaxation": {"source": "a calculated one from the Alexandria database", "space_group": "P4/nmm", "origin_choice": 2, "cell": {"a": 4.068, "c": 8.221}, "sites": [["Ac", "2c", 0.25, 0.25, 0.3299], ["Ru", "2a", 0.75, 0.25, 0], ["P", "2c", 0.25, 0.25, 0.8562], ["N", "2c", 0.25, 0.25, 0.6469]]}}, "values": {"formation_energy_eV_per_atom": -1.281, "energy_above_hull_meV_per_atom": 0, "cohesive_energy_eV_per_atom": 5.78, "band_gap_eV": 0.0, "states_at_fermi_level_per_eV_per_atom": 0.26, "unenhanced_sommerfeld_coefficient_mJ_per_K2_per_mol_of_atoms": 0.62, "density_g_per_cm3": 9.21, "volume_Å3_per_atom": 16.82, "magnetic_order": "none", "formation_energy_with_spin_orbit_eV_per_atom": -1.276, "band_gap_with_spin_orbit_eV": 0.0, "states_at_fermi_level_with_spin_orbit_per_eV_per_atom": 0.26, "dimensions_of_bonding": 3, "is_polar": false, "nearest_neighbours_Å": {"P–N": 1.72, "Ru–P": 2.34, "Ac–N": 2.62}, "neighbours": {"Ac": "5 N (1 at 2.62 and 4 at 2.87 Å), 4 P at 3.25 Å, 4 Ru at 3.38 Å and 8 Ac (4 at 4.00 and 4 at 4.05 Å) [1 more P at 3.88 Å]", "Ru": "4 P at 2.34 Å, 4 Ru at 2.86 Å and 4 Ac at 3.38 Å [RuP₄ tetrahedron, angles 104 to 120°]", "P": "1 N at 1.72 Å, 4 Ru at 2.34 Å and 4 Ac at 3.25 Å", "N": "1 P at 1.72 Å and 5 Ac (1 at 2.62 and 4 at 2.87 Å)"}, "lowest_mixture_of_other_formulas": [{"formula": "AcRu2P2", "space_group": "I4/mmm", "share_of_atoms": 0.5, "formation_energy_eV_per_atom": -1.123, "structure_is_by_analogy": true}, {"formula": "Ac3PN5", "space_group": "I4/mcm", "share_of_atoms": 0.45, "formation_energy_eV_per_atom": -1.304, "structure_is_from": "Alexandria"}, {"formula": "Ru", "share_of_atoms": 0.05}], "energy_above_that_mixture_meV_per_atom": -133}, "notes_on_the_results": {"notes": ["The values with spin–orbit coupling rest on a further run, with no atom moved. All the others leave it out. The coupling's change in the states at the Fermi level is only rough, above all near a band's edge, since its tetrahedra aren't corrected for the bands' curvature.", "The hull is built from a list of measured and predicted phases of these elements, in the same method. Most of those were relaxed by a learned potential and then loosely by DFT, which in a few left the potential's cell as it was. Where a further search of such a phase's structure and magnetic order ended lower and lowers the hull, that result counts.", "Through its 5 N, Ac shares edges with 8 Ac, and corners with 4 Ac (Ac–N–Ac 173°). That count leaves out Ru and P.", "The relaxed crystal is itself among the listed phases, one from Alexandria.", "No lower state came from starting with parallel spins."]}, "run_times": {"relaxation_and_ground_state": ["The learned potential PET-MAD, first guess at the structure, which DFT may not use (8 atoms): 12 s on 4 vCPUs (AMD EPYC).", "r²SCAN single point, 5 runs (8 atoms): from 11 s (216 k-points, light settings) to 43 s (216 k-points, spin-polarised, light settings) on 4 vCPUs (Intel Xeon), summing to 2.2 min.", "r²SCAN relaxation (8 atoms, 294 k-points, 8 steps): 1.9 min on 4 vCPUs (Intel Xeon).", "r²SCAN single point with band energies (8 atoms, 384 k-points, bands at 160 k-points): 39 s on 4 vCPUs (Intel Xeon).", "r²SCAN single point with density of states (8 atoms, 128 k-points, 1,024-point k-mesh for the density of states): 26 s on 4 vCPUs (Intel Xeon).", "r²SCAN+SOC single point with density of states (8 atoms, 128 k-points, 1,024-point k-mesh for the density of states): 61 s on 16 vCPUs (Intel Xeon).", "Together these used 38 vCPU-minutes."]}}